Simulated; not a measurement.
{"formula": "Y2NbRu2", "space_group": "Immm", "property": "Mössbauer parameters", "of": {"nucleus": "99Ru"}, "method": {"name": "r²SCAN", "program": "dft", "known_error": "In our tests its isomer shifts missed 11 measured ones by 0.06 mm/s on average, of a range of 1.9."}, "notes": ["The parameters are for atoms at rest. Velocities are for the γ ray of 89.4 keV. The coupling is eQVzz, for the excited level's tabulated quadrupole moment Q of +231 mb (Stone, IAEA, INDC(NDS)-0833, 2021).", "The isomer shift is against Ru metal, from the density at the nucleus by a straight line that is fitted to the measured shifts of 11 sites. Four of those are complex ions, which we calculated in salts of our own choice. We haven't compared this nucleus's calculated couplings with measured ones."], "structure": {"cell": {"a": 3.926, "b": 5.806, "c": 9.243}, "sites": [["Y", "4i", 0, 0, 0.295], ["Nb", "2b", 0, 0.5, 0.5], ["Ru", "4g", 0, 0.2732, 0]], "relaxed_in": "r²SCAN", "starting_structure": "a calculated one from the Alexandria database"}, "values": {"sites": {"Ru": {"isomer_shift_mm_per_s": 0.23, "quadrupole_coupling_mm_per_s": 0.62, "Vzz_1e21_V_per_m2": 7.98, "asymmetry": 0.35, "Vzz_axis": "along a"}}}, "ground_state": {"method": "r²SCAN", "program": "dft", "energy_above_hull_meV_per_atom": 11, "magnetic_order": "none"}, "notes_on_the_results": {"notes": ["By Löwdin's projections, Ru's d orbitals hold 7.48 electrons, and dxy + dx²−y² − (dxz + dyz)/2 − dz² is −0.04, with z along the axis of Vzz. These counts move charge from anions to cations, so they compare only between sites with like neighbours, and to about 0.03 electron. A positive imbalance makes Vzz more positive, but uneven p orbitals, which aren't counted, often outweigh it."]}, "run_times": {"this_property": ["r²SCAN single point with electric field gradients (5 atoms, 3,600 k-points): 13 s on 16 vCPUs (AMD EPYC).", "r²SCAN single point with electric field gradients (5 atoms, 1,944 k-points): 30 s on 4 vCPUs (AMD EPYC).", "r²SCAN single point (5 atoms, 864 k-points): 17 s on 4 vCPUs (AMD EPYC).", "Together these used 6.6 vCPU-minutes."]}}